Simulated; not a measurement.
{"formula": "Rb6H4Se", "space_group": "Cmcm", "property": "relaxed structure and formation energy", "method": {"name": "r²SCAN+rVV10", "program": "dft"}, "notes": ["A learned potential took the relaxation's first steps, and DFT finished it. No distortion of lower symmetry was looked for, except any that an order of spins or orbitals brings, so the crystal may be unstable against one.", "The hull is built from a list of measured and predicted phases of these elements, in the same method. Most of those were relaxed by a learned potential and then loosely by DFT, which in a few left the potential's cell as it was.", "The formation energy leaves out zero-point energy, which matters with so much hydrogen.", "A label such as Rb1 counts that element's sites, in the structure's order.", "The formation energy is relative to bcc Rb, H₂ molecules and trigonal Se.", "Our list of phases has no other structure of this formula, so none was compared.", "The gap in r²SCAN+rVV10 is typically 20 to 30% too narrow, by our tests."], "structure": {"cell": {"a": 4.517, "b": 13.592, "c": 21.398}, "sites": [["Rb", "4a", 0, 0, 0], ["Rb", "4c", 0, 0.1609, 0.25], ["Rb", "8f", 0, 0.2689, 0.587], ["Rb", "8f", 0, 0.4522, 0.1577], ["H", "8f", 0, 0.0932, 0.1223], ["H", "8f", 0, 0.3623, 0.0383], ["Se", "4c", 0, 0.8371, 0.25]], "relaxed_in": "r²SCAN+rVV10", "before_relaxation": {"source": "a calculated one from the Alexandria database", "space_group": "Cmcm", "cell": {"a": 4.539, "b": 14.046, "c": 21.564}, "sites": [["Rb", "4a", 0, 0, 0], ["Rb", "4c", 0, 0.1677, 0.25], ["Rb", "8f", 0, 0.2707, 0.5859], ["Rb", "8f", 0, 0.451, 0.1579], ["H", "8f", 0, 0.0938, 0.1225], ["H", "8f", 0, 0.3624, 0.0386], ["Se", "4c", 0, 0.838, 0.25]]}}, "values": {"formation_energy_eV_per_atom": -0.518, "energy_above_hull_meV_per_atom": 30, "cohesive_energy_eV_per_atom": 2.07, "band_gap_eV": 2.52, "gap_is_direct": false, "least_direct_gap_eV": 2.54, "density_g_per_cm3": 3.01, "volume_Å3_per_atom": 29.85, "magnetic_order": "none", "dimensions_of_bonding": 3, "is_polar": false, "nearest_neighbours_Å": {"Rb–H": 2.83, "Rb–Se": 3.29}, "neighbours": {"Rb1": "6 H (2 at 2.91 and 4 at 3.05 Å) [RbH₆ octahedron, angles 84 to 96°]", "Rb2": "2 H at 2.88 Å (143° apart) and 2 Se at 3.29 Å (Se–Rb–Se 87°) [RbH₂Se₂, with angles of 87, 103 and 143°]", "Rb3": "5 H (1 at 2.97, 2 at 3.03 and 2 at 3.06 Å) and 1 Se at 3.77 Å [RbH₅Se octahedron, angles 84 to 96°]", "Rb4": "3 H (1 at 2.83 and 2 at 3.06 Å) and 2 Se at 3.38 Å (Se–Rb–Se 84°) [RbH₃Se₂ square pyramid]", "H1 and H2": "6 Rb at 2.83 to 3.06 Å", "Se": "8 Rb (2 at 3.29, 4 at 3.38 and 2 at 3.77 Å)"}, "shortest_distances_of_other_pairs_Å": {"Rb–Rb": 3.95}, "lowest_mixture_of_other_formulas": [{"formula": "RbH", "space_group": "Fm-3m", "share_of_atoms": 0.727, "formation_energy_eV_per_atom": -0.279, "structure_is_from": "the Materials Project"}, {"formula": "Rb2Se", "space_group": "Pnma", "share_of_atoms": 0.273, "formation_energy_eV_per_atom": -1.264, "structure_is_by_analogy": true}], "energy_above_that_mixture_meV_per_atom": 30}, "notes_on_the_results": {"notes": ["The Rb₂Se in the mixture lies 3 meV per atom below a measured form, which is in space group Fm-3m (COD 1535077).", "No moments survive from a start with parallel spins.", "The band gap is indirect, from the zone-boundary point k = (0, 1, 0) to Γ. The least direct gap lies at Γ. Here k is in the reciprocal axes of the conventional cell."], "on_the_method": {"known_error": "On compounds with a large volume per atom in our tests, it missed measured formation enthalpies by 0.06 eV per atom and volumes by 1.7% on average. Its competing phases and elements may have used any of our builds. Put on one zero, their energies agreed within 0.13 meV per atom in nine of ten, but about one magnetic run in fifty ended in another state."}}, "run_times": {"relaxation_and_ground_state": ["The learned potential PET-MAD, first guess at the structure, which DFT may not use (22 atoms): 13 s on 4 vCPUs (Intel Xeon).", "r²SCAN+rVV10 single point, 2 runs (22 atoms): 7 s (20 k-points, spin-polarised) and 24 s (96 k-points) on 16 vCPUs.", "r²SCAN+rVV10 relaxation (22 atoms, 20 k-points, 5 steps): 11 s on 16 vCPUs (Intel Xeon).", "r²SCAN+rVV10 single point with band energies, 2 runs (22 atoms, 20 k-points): 15 s (bands at 43 k-points) and 15 s (bands at 18 k-points) on 16 vCPUs (Intel Xeon).", "Together these used 20 vCPU-minutes."]}}